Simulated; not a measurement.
{"formula": "BSe", "space_group": "Fmm2", "property": "band gap", "method": {"name": "HSE06, without phonons or spin–orbit coupling, but for the values that name the coupling", "program": "dft", "known_error": "In our tests on 150 semiconductors to which it gave 1 to 4 eV, HSE06 missed the measured gap by 0.3 eV on average, and was up to about 1 eV too narrow in ionic ones."}, "notes": ["HSE06's band edges were sought on its k-mesh, at points where the ground state's bands lie at or near their edges, and where its own levels pointed to a narrower gap. So a place that symmetry doesn't fix is usually taken from those bands, and is only rough.", "Coordinates of k are in the reciprocal axes of the conventional cell."], "values": {"band_gap_eV": 2.71, "gap_type": "indirect", "valence_top_at": "zone-boundary point k = (0, 1, 0)", "conduction_bottom_at": "near k = (0, 0, 0.65)", "least_direct_gap_eV": 3.97, "least_direct_gap_at": "near k = (0, 1, 0.27)", "band_gap_with_spin_orbit_eV": 2.68}, "structure": {"cell": {"a": 3.239, "b": 14.529, "c": 5.601}, "sites": [["B", "8c", 0, 0.0588, 0], ["Se", "8c", 0, 0.1233, 0.3335]], "relaxed_in": "r²SCAN+rVV10", "starting_structure": "a calculated one from the Alexandria database"}, "ground_state": {"method": "r²SCAN+rVV10", "program": "dft", "energy_above_hull_meV_per_atom": 33, "band_gap_eV": 2.09, "magnetic_order": "none"}, "notes_on_the_results": {"notes": ["The gap with spin–orbit coupling is HSE06's, less the 0.03 eV that the coupling takes from the gap in r²SCAN on this structure.", "The remaining notes are on the crystal's structure and ground state.", "The crystal lies 33 meV per atom above another structure of this formula, one from our own calculations in space group C2/m."]}, "run_times": {"this_property": ["HSE06 single point with band energies (4 atoms, 147 k-points, bands at 9 k-points): 9 s on 16 vCPUs (AMD EPYC).", "r²SCAN single point, 2 runs (4 atoms): 5 s (147 k-points) and 13 s (576 k-points) on 4 vCPUs (AMD EPYC).", "r²SCAN single point with band energies, 4 runs (4 atoms, 147 k-points): from 5 s (bands at 15 k-points) to 9 s (bands at 158 k-points) on 4 vCPUs (AMD EPYC), summing to 27 s.", "r²SCAN+SOC single point with band energies (4 atoms, 147 k-points, with a search for the band edges over many further k-points): 18 s on 4 vCPUs (AMD EPYC).", "Together these used 6.6 vCPU-minutes.", "Of these, the runs added for a study of the band edges with spin–orbit coupling (methods run: r²SCAN, r²SCAN+SOC) used 4.2 vCPU-minutes.", "A calculation may also rest on runs that weren't added for it."]}}